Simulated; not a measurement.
{"step": "O–H → H on another O, sought towards the channel's middle, in a cell of charge +1", "site": "one of the stack's own O atoms", "place": "4.2 Å into the amorphous In₃GaZn₂O₈ from interface 2, amorphous In₃GaZn₂O₈ over amorphous Al₂O₃", "stack": "amorphous Al₂O₃ on amorphous In₃GaZn₂O₈", "series": ["a proton's hop in amorphous In₃GaZn₂O₈, towards the channel's middle, in a stack of amorphous Al₂O₃ on amorphous In₃GaZn₂O₈, by its depth at interface 2, amorphous In₃GaZn₂O₈ over amorphous Al₂O₃"], "model": "The clean cell has 270 atoms and is 11.0 × 11.0 Å in the plane. It repeats 15 Å of amorphous In₃GaZn₂O₈ and 12 Å of amorphous Al₂O₃, with no vacuum. The periodic stack has 15 Å of amorphous In₃GaZn₂O₈ and 12 Å of amorphous Al₂O₃, with two abrupt interfaces and no hydrogen. Both glasses were melted and quenched together, with walls to keep their cations from mixing, on the learned potential NEP89, and then annealed on the learned potential PET-MAD, while a restraint kept the layers from polarising along the normal. This one was chosen from 8 that r²SCAN relaxed, by their energies, gaps, built-in fields and odd coordinations. It was quenched as InGaZnO₄, and In then replaced half of the Ga, evenly in depth and on the sites with more neighbours. r²SCAN aged it by keeping whichever of 882 local disturbances lowered it, and relaxed its atoms and its period at a fixed area. The glass rearranged on that replacement, with atoms moving by up to 2.1 Å, so a site may have other neighbours than in the InGaZnO₄ stack. It is one model of many possible local structures.", "method": "Plane-wave PAW DFT in our DFT code, with waves that fade out about a cutoff of 510 eV and end at 561, the one k-point (¼, ¼, ¼) and 0.01 eV of Gaussian smearing. A model of springs sketched routes for this step, with its possible partners and the sides from which they meet. A learned potential followed those, and proposed 3 routes. The meta-GGA r²SCAN took a single point at each one's top, and relaxed the ends of the lowest 2, with all atoms free in a fixed lattice. It ran a climbing-image nudged elastic band of five inner images on 1 of them. The screened hybrid HSE06 then relaxed that route's ends and band again. The values in the double range-separated hybrid HISS are single points on HSE06's structures. A charge's periodic images are removed by this study's own solution of Komsa and Pasquarello's model for layered dielectrics. A band edge is the bulk's in the same functional, lined up by the potential in its layer. Every functional's start, top and end were solved with a search for lower electronic states. This is one step at one site of one model, and another mechanism can be lower. The energies have no vibrations, tunnelling or temperature.", "known_errors": "Against 10 measured activation energies of H₂'s reaction with dangling bonds and of the H's loss, with zero-point terms, HSE06 was 0.35 eV off on average (16% of their size). That missed our marks, but beat predicting no change between like cases. The others' mean misses were: HISS 0.36 eV (17%), r²SCAN 0.39 eV (18%). At the Si and Ge of a channel, its barriers counted from H₂ in the gas were on average 0.33 eV too low (21%), and its energies to free an H atom 0.48 eV too high (18%). Some of the measured barriers count from H₂ dissolved in the oxide, which could move that first error by 0.1 eV (6%) either way. Those are all in Si, SiGe, SiC or SiO₂, and no other material's, passivant's or step's energy was checked. In 162 cases drawn at random, a wider search from another seed found a top over 0.1 eV lower in r²SCAN for 11, by up to 1.05 eV (65% of its barrier). In 124 cases, VASP's r²SCAN barrier on the same structures differed by 0.01 eV on average (0.9%).", "notes": ["In r²SCAN another route's end, with the products placed otherwise, lies 0.28 eV under this one's, so the barrier from there is that much higher.", "The two paths differ in whether O97–Al187 and Al165–O222 change, so some of the functionals' spread may come from that."], "conventions": "The reaction energy is the end's less the start's. Each is this route's own local minimum, with the reactants or the products side by side, and their lowest form can lie well under it. Atoms keep their numbers in the clean stack, but for added ones and the site's own H, which follow those, and z runs across the layers. Each near atom is given in one periodic image, so a bond may cross the cell's edge. An IAO charge is an atom's charge in our DFT code's intrinsic atomic orbitals. This thin cell's gap is wider than the bulk's, so it can hold a carrier on atoms that it would leave in a thick layer.", "bonds_in_HSE06": {"broken": ["In17–O64", "O231–H271"], "formed": ["O64–H271", "O97–Al187", "Al165–O222"]}, "barrier_eV": {"HSE06": 0.21, "HISS": 0.31, "r²SCAN": 0.21}, "reverse_barrier_eV": {"HSE06": 0.48, "HISS": 0.56, "r²SCAN": 0.43}, "reaction_energy_eV": {"HSE06": -0.27, "HISS": -0.25, "r²SCAN": -0.22}, "agreement_of_the_functionals": {"spread_of_the_barrier": "0.10 eV, or 48% of HSE06's barrier", "all_give_the_reaction_energy_one_sign": true}, "paths": {"HSE06": {"distance_along_it_angstrom": [0.0, 0.44, 0.9, 1.35, 1.79, 2.29, 2.7], "uncorrected_energy_eV": [0.0, 0.0, 0.03, 0.1, 0.19, -0.24, -0.3], "lengths_angstrom": {"In17–O64": [2.4, 2.42, 2.58, 2.94, 3.22, 3.25, 3.17], "O64–H271": [2.54, 2.51, 2.27, 1.84, 1.34, 0.99, 0.97], "O97–Al187": [2.46, 2.26, 2.15, 2.12, 2.1, 2.09, 2.07], "Al165–O222": [2.69, 2.43, 2.23, 2.2, 2.18, 2.18, 2.16], "O231–H271": [0.97, 0.97, 0.97, 0.99, 1.13, 1.7, 1.9]}}, "r²SCAN": {"distance_along_it_angstrom": [0.0, 0.43, 0.85, 1.3, 1.59, 1.96, 2.24], "uncorrected_energy_eV": [0.0, 0.03, 0.1, 0.2, -0.03, -0.21, -0.23], "lengths_angstrom": {"In17–O64": [2.41, 2.61, 2.95, 3.24, 3.32, 3.24, 3.23], "O64–H271": [2.54, 2.28, 1.86, 1.34, 1.05, 0.98, 0.98], "O231–H271": [0.97, 0.97, 0.99, 1.14, 1.46, 1.83, 1.93]}}}, "hydrogen's_vibrations_in_r²SCAN": {"moving_atoms_with_all_others_held": ["H271"], "harmonic_modes_per_cm": {"start": [766, 869, 3517], "top": ["544i", 1341, 1670], "end": [848, 1004, 3380]}, "zero_point_energy_to_add_eV": {"barrier": {"H": -0.133, "D": -0.094}, "reverse_barrier": {"H": -0.138, "D": -0.097}, "reaction_energy": {"H": 0.005, "D": 0.004}}}, "rates": {"about": "Estimates as (kT/h) exp(−barrier/kT), with any zero-point term above, and with no entropy or tunnelling. They are for atoms that already lie as at that end, so the supply of a reactant isn't in them. A barrier under 0.15 eV has none, nor has a path with no top between its ends, or an end that is held or that lies over a dip. The isotope ratio is from the harmonic partition functions of the modes above. An error of 0.1 eV is a factor of 18 at 125 °C, and of 6 at 400 °C.", "forward at 125 °C": {"log10_per_second": {"HISS": 10.7}, "rate_over_that_with_D_for_every_moving_H": 3.5}, "forward at 400 °C": {"log10_per_second": {"HISS": 11.8}, "rate_over_that_with_D_for_every_moving_H": 2.3}, "reverse at 125 °C": {"log10_per_second": {"HSE06": 8.6, "HISS": 7.6, "r²SCAN": 9.2}, "spread_in_decades": 1.6, "rate_over_that_with_D_for_every_moving_H": 3.5}, "reverse at 400 °C": {"log10_per_second": {"HSE06": 10.6, "HISS": 10.0, "r²SCAN": 11.0}, "spread_in_decades": 1.0, "rate_over_that_with_D_for_every_moving_H": 2.3}}, "electrons_in_HSE06": {"gap of amorphous In₃GaZn₂O₈, eV": 2.26, "start": {"iao_charges": {"H271": 0.39, "O64": -0.97, "O231": -0.72}}, "top": {"iao_charges": {"H271": 0.36, "O64": -0.97, "O231": -0.77}}, "end": {"iao_charges": {"H271": 0.37, "O64": -0.87, "O231": -0.84}}}, "ends_in_HSE06": {"start": [{"atom": "H271", "bonds_angstrom": {"O231": 0.969}}, {"atom": "O64", "bonds_angstrom": {"Zn60": 2.029, "In29": 2.158, "In22": 2.188, "In17": 2.399}, "bond_angles_degrees": [88.9, 91.6, 100.4, 117.3, 121.5, 130.4]}, {"atom": "O231", "bonds_angstrom": {"H271": 0.969, "In35": 2.17, "In22": 2.242, "In34": 2.279}, "bond_angles_degrees": [91.0, 98.2, 102.1, 108.9, 113.1, 138.4]}], "end": [{"atom": "H271", "bonds_angstrom": {"O64": 0.974}}, {"atom": "O64", "bonds_angstrom": {"H271": 0.974, "Zn60": 2.059, "In29": 2.207}, "bond_angles_degrees": [94.0, 95.4, 103.1]}, {"atom": "O231", "bonds_angstrom": {"In35": 2.055, "In34": 2.087, "In22": 2.113}, "bond_angles_degrees": [108.1, 114.5, 136.6]}]}, "near_atoms_in_HSE06_angstrom": {"start": {"H271": [-0.01, -0.65, 0.09], "O231": [0.08, -0.7, -0.87], "O64": [0.26, 1.81, 0.65], "In22": [1.3, 1.16, -1.16], "In35": [-1.81, -0.14, -1.77], "Zn60": [-1.77, 1.86, 0.74], "O203": [2.74, 0.51, 0.31], "In34": [0.4, -2.95, -0.78], "In29": [0.4, 1.1, 2.68], "O195": [-0.82, -2.67, 0.91], "O263": [-1.73, 0.59, 2.25], "O110": [1.1, -0.93, 2.58], "In24": [-2.2, -1.44, 1.79], "O65": [-0.18, 1.37, -2.79], "O126": [-2.54, 1.72, -1.04], "O91": [-3.1, -0.94, -0.11], "O67": [2.46, -2.51, -0.36], "O131": [1.11, 3.33, -1.39], "O256": [-2.03, -2.3, -2.19], "In37": [3.16, 2.36, 1.21], "O95": [-1.56, 3.74, 1.29], "In17": [0.25, 4.19, 0.31], "Al187": [2.31, 2.58, -7.31], "O97": [3.25, 4.83, -6.98], "O222": [4.06, -3.7, -7.57], "Al165": [2.68, 5.24, -8.62]}, "top, those over 0.1 Å from the start": {"H271": [0.0, 0.0, 0.0], "O64": [0.1, 1.21, 0.57], "In22": [1.35, 1.11, -1.29], "In34": [0.41, -2.78, -0.7], "O263": [-1.82, 0.63, 2.35], "O110": [1.14, -0.99, 2.65], "O65": [-0.11, 1.46, -2.88], "O131": [1.1, 3.28, -1.26], "O95": [-1.45, 3.69, 1.23], "In17": [0.26, 4.41, 0.27], "Al187": [2.44, 2.83, -7.29], "O97": [3.27, 4.73, -6.92], "O222": [3.75, -3.76, -7.77], "Al165": [2.75, 5.46, -8.55]}, "end, those over 0.1 Å from the start": {"H271": [0.05, 0.31, 0.46], "O231": [0.11, -0.71, -1.14], "O64": [0.1, 1.27, 0.64], "In22": [1.33, 1.0, -1.37], "Zn60": [-1.88, 1.81, 0.78], "In34": [0.41, -2.74, -0.76], "In29": [0.37, 1.07, 2.82], "O263": [-1.8, 0.63, 2.37], "O110": [1.13, -0.92, 2.68], "O65": [-0.11, 1.48, -2.95], "O131": [1.1, 3.21, -1.22], "O256": [-2.13, -2.38, -2.17], "O95": [-1.44, 3.66, 1.24], "In17": [0.25, 4.42, 0.26], "Al187": [2.47, 2.84, -7.29], "O97": [3.28, 4.71, -6.93], "O222": [3.74, -3.77, -7.78], "Al165": [2.76, 5.46, -8.55]}}, "run_times": ["r²SCAN relaxation in our DFT code (270 atoms): 64 s on 16 vCPUs (AMD EPYC).", "r²SCAN single point with a search for lower states in our DFT code, 4 runs (270 to 271 atoms): 129 to 210 s each on 16 vCPUs (AMD EPYC).", "sketches of the reaction's routes from a model of springs: 5 s on 2 vCPUs (AMD EPYC).", "searches for saddles and their ends with a learned potential, and not DFT (271 atoms): 15 s on one shared H100.", "r²SCAN single point in our DFT code, 3 runs (271 atoms): 52 to 58 s each on 16 vCPUs (AMD EPYC).", "r²SCAN relaxation of a reaction's end in our DFT code, 4 runs (271 atoms): 116 to 175 s each on 16 vCPUs (AMD EPYC).", "r²SCAN elastic band in our DFT code (271 atoms): 751 s on 16 vCPUs (AMD EPYC).", "HSE06 relaxation in our DFT code (270 atoms): 32 s on one H200.", "HSE06 single point with a search for lower states in our DFT code (270 atoms): 598 s on 32 vCPUs (AMD EPYC).", "HSE06 relaxation of a reaction's end in our DFT code, 2 runs (271 atoms): 18 s each on one H200.", "HSE06 elastic band in our DFT code (271 atoms): 96 s on one H100.", "HSE06 single point with a search for lower states in our DFT code, 3 runs (271 atoms): 36 to 39 s each on one H200.", "HISS single point with a search for lower states in our DFT code, 2 runs (271 atoms): 52 to 72 s each on one H200.", "HISS single point with a search for lower states in our DFT code (270 atoms): 909 s on 32 vCPUs (Intel Xeon).", "HISS single point with a search for lower states in our DFT code (271 atoms): 61 s on one H100.", "r²SCAN displacements of hydrogen in our DFT code, 3 runs (271 atoms): 217 to 233 s each on 16 vCPUs (AMD EPYC)."]}